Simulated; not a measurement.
{"series": "CH3C(CH2)(CH3)N*, on the clean faces of conductors", "what_changes": "the face", "about": "These values are gathered from the members' own records, and the series may have further members that aren't given here. A pair of members is compared in the methods that have both. The methods disagree on it if two put it in opposite orders, each by more than any stated margin, and it's otherwise too close to tell if one is within that margin. Signs are counted likewise. A percentage is null where the mean size is within the margin. Agreement between methods doesn't show that they're right.", "quantities": [{"quantity": "the energy of 4 CH4(g) + NH3(g) → CH3C(CH2)(CH3)N* + 5.5 H2(g), in eV", "methods_and_checks": ["Plane-wave PAW DFT. rev-vdW-DF2 made the structures and vibrations, from starts that learned potentials proposed, and r²SCAN+rVV10, optB88-vdW and RPBE are single points on those structures. optB88-vdW is close kin to rev-vdW-DF2, so their agreement shows little, and RPBE has no dispersion, so it binds large fragments too weakly. A star marks what is adsorbed. Each fragment is alone in its cell on a clean face, where a film that grows is crowded and rough. Energies are electronic, with no zero-point energy unless they say so. Against 9 binding energies of H, O and small molecules on Ru, Rh and Ir, derived from measurements, the mean absolute error was 0.33 eV (29% of the mean size) in rev-vdW-DF2, 0.49 (43%) in r²SCAN+rVV10, 0.33 (29%) in optB88-vdW and 0.29 (25%) in RPBE. In rev-vdW-DF2, all of them were too strong. RPBE's error is mostly that of NH₃ and two alkanes, which it binds too weakly or not at all. In rev-vdW-DF2, 7 differences between them of over 0.2 eV (0.61 on average) were 25% off, and 100% had the right sign. So rev-vdW-DF2 missed our pass mark (0.2 eV and 25%, with differences under 50% off and 85% right in sign). Trends between faces are barely tested. No measured case had a halogen, a precursor or a large ligand, or was on Mo or a compound."], "members": [{"member": "Al₃Ta(110)", "rev-vdW-DF2": 2.36, "r²SCAN+rVV10": 2.88, "optB88-vdW": 2.2, "RPBE": 4.17}, {"member": "Mo(110)", "rev-vdW-DF2": 1.12, "r²SCAN+rVV10": 1.37, "optB88-vdW": 1.1, "RPBE": 3.08}, {"member": "Mo(111)", "rev-vdW-DF2": 1.78, "r²SCAN+rVV10": 2.01, "optB88-vdW": 1.8, "RPBE": 3.91}, {"member": "Mo(321)", "rev-vdW-DF2": 0.89, "r²SCAN+rVV10": 1.11, "optB88-vdW": 0.87, "RPBE": 2.98}, {"member": "Mo₃Si(110)", "rev-vdW-DF2": 2.17, "r²SCAN+rVV10": 2.62, "optB88-vdW": 2.11, "RPBE": 3.99}, {"member": "Mo₅Si₃(110)", "rev-vdW-DF2": 2.02, "r²SCAN+rVV10": 2.43, "optB88-vdW": 1.94, "RPBE": 3.97}, {"member": "TaSi₂(10-12)", "rev-vdW-DF2": 1.55, "r²SCAN+rVV10": 1.85, "optB88-vdW": 1.45, "RPBE": 3.51}, {"member": "W(110)", "rev-vdW-DF2": 0.95, "r²SCAN+rVV10": 1.11, "optB88-vdW": 0.99, "RPBE": 2.91}, {"member": "hexagonal MoSi₂(10-11)", "rev-vdW-DF2": 2.35, "r²SCAN+rVV10": 2.73, "optB88-vdW": 2.26, "RPBE": 4.25}, {"member": "tetragonal MoSi₂(110)", "rev-vdW-DF2": 1.95, "r²SCAN+rVV10": 2.34, "optB88-vdW": 1.88, "RPBE": 3.89}, {"member": "tetragonal MoSi₂(112)", "note": "It moves an atom of the slab by 0.76 Å, so it doesn't simply lie on the face as that was cut.", "rev-vdW-DF2": 1.82, "r²SCAN+rVV10": 2.16, "optB88-vdW": 1.72, "RPBE": 3.68}, {"member": "tetragonal WSi₂(112)", "rev-vdW-DF2": 1.79, "r²SCAN+rVV10": 2.11, "optB88-vdW": 1.7, "RPBE": 3.66}, {"member": "β-Mo₂N(001)", "rev-vdW-DF2": 1.77, "r²SCAN+rVV10": 2.16, "optB88-vdW": 1.7, "RPBE": 3.81}, {"member": "ε-TaN(10-11)", "rev-vdW-DF2": 1.05, "r²SCAN+rVV10": 1.26, "optB88-vdW": 0.86, "RPBE": 2.92}], "agreement": {"margin": 0.05, "all methods but RPBE": {"on_each_member's_sign": {"agree": 14, "disagree": 0}, "on_each_pair's_order": {"agree": 81, "disagree": 5, "too_close_to_tell": 5}}, "all methods": {"on_each_member's_sign": {"agree": 14, "disagree": 0}, "on_each_pair's_order": {"agree": 79, "disagree": 7, "too_close_to_tell": 5}}, "r²SCAN+rVV10 against rev-vdW-DF2": {"on_each_member's_sign": {"agree": 14, "disagree": 0}, "on_each_pair's_order": {"agree": 83, "disagree": 0, "too_close_to_tell": 8}, "mean_difference": 0.326, "mean_absolute_difference_as_percent_of_the_mean_size": 19.4, "mean_absolute_difference_in_changes_between_members_as_percent_of_their_mean_size": 20.9}, "optB88-vdW against rev-vdW-DF2": {"on_each_member's_sign": {"agree": 14, "disagree": 0}, "on_each_pair's_order": {"agree": 82, "disagree": 1, "too_close_to_tell": 8}, "mean_difference": -0.0707, "mean_absolute_difference_as_percent_of_the_mean_size": 4.7, "mean_absolute_difference_in_changes_between_members_as_percent_of_their_mean_size": 12.2}, "RPBE against rev-vdW-DF2": {"on_each_member's_sign": {"agree": 14, "disagree": 0}, "on_each_pair's_order": {"agree": 79, "disagree": 2, "too_close_to_tell": 10}, "mean_difference": 1.94, "mean_absolute_difference_as_percent_of_the_mean_size": 115.2, "mean_absolute_difference_in_changes_between_members_as_percent_of_their_mean_size": 18.9}}}]}